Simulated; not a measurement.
{"formula": "Ag2MgSiTe4", "space_group": "I-42m", "property": "shifts of the vibrations at Γ with pressure", "method": {"name": "harmonic modes at Γ, from force constants by displacements in r²SCAN+rVV10, in cells with 2% less and more volume, with the shape and atoms relaxed", "program": "The DFT code, with our own scripts for the modes and their slopes", "known_error": "In our tests on 14 insulators without moments, half of 62 measured slopes, all under 10 cm⁻¹ per GPa, were met within 0.4, and nine in ten within 1.1."}, "notes": ["A Grüneisen parameter is −d ln ν/d ln V, and a slope is that times the frequency over the bulk modulus, both at zero pressure and 0 K.", "Under 50 cm⁻¹ neither a Grüneisen parameter nor a slope counts as a value, since a small error in the forces can change them much.", "In our tests, two codes' Grüneisen parameters differed by up to 0.15 for lines above 170 cm⁻¹, and mostly by up to 0.4 for those from 90 to 150, and none under 90 was compared. For a line near 90 cm⁻¹ that pressure softens fast, they were −5.9 and −4.4.", "Polar modes are taken at their transverse frequencies.", "The values leave out spin–orbit coupling.", "The remaining notes are on the crystal's structure and ground state.", "r²SCAN+rVV10 puts Cu's and Ag's filled d levels too high, so such a compound's gap is typically 0.6 to 1.1 eV too narrow, and can close.", "With spin–orbit coupling a gap in r²SCAN+rVV10 is usually too narrow, so it needn't be nearer the real one than the gap without."], "values": {"highest_mode_slope_cm-1_per_GPa": 6.8, "highest_mode_gruneisen_parameter": 0.89, "least_gruneisen_parameter_of_modes_from_50_cm-1": -0.7, "modes": [{"frequency_cm-1": 31, "symmetry": "E", "allowed_in": "Raman and infrared", "gruneisen_parameter": null, "slope_cm-1_per_GPa": null, "kinetic_energy_and_motion": "Te 61%, Ag 30%"}, {"frequency_cm-1": 37, "symmetry": "B1", "allowed_in": "Raman", "gruneisen_parameter": null, "slope_cm-1_per_GPa": null, "kinetic_energy_and_motion": "Ag 68%, Te 32%"}, {"frequency_cm-1": 59, "symmetry": "E", "allowed_in": "Raman and infrared", "gruneisen_parameter": -0.2, "slope_cm-1_per_GPa": -0.2, "kinetic_energy_and_motion": "Ag 59%, Te 37%"}, {"frequency_cm-1": 82, "symmetry": "B2", "allowed_in": "Raman and infrared", "gruneisen_parameter": -0.7, "slope_cm-1_per_GPa": -1.2, "kinetic_energy_and_motion": "Te 77%, Mg 16%"}, {"frequency_cm-1": 115, "symmetry": "B2", "allowed_in": "Raman and infrared", "gruneisen_parameter": 2.4, "slope_cm-1_per_GPa": 5.9, "kinetic_energy_and_motion": "Ag 71%, Te 27%"}, {"frequency_cm-1": 121, "symmetry": "A1", "allowed_in": "Raman", "gruneisen_parameter": 1.3, "slope_cm-1_per_GPa": 3.3, "kinetic_energy_and_motion": "Te 100%"}, {"frequency_cm-1": 122, "symmetry": "A2", "allowed_in": "neither Raman nor infrared", "gruneisen_parameter": 1.8, "slope_cm-1_per_GPa": 4.6, "kinetic_energy_and_motion": "Te 100%"}, {"frequency_cm-1": 127, "symmetry": "E", "allowed_in": "Raman and infrared", "gruneisen_parameter": 2.2, "slope_cm-1_per_GPa": 5.9, "kinetic_energy_and_motion": "Te 51%, Ag 47%"}, {"frequency_cm-1": 140, "symmetry": "E", "allowed_in": "Raman and infrared", "gruneisen_parameter": 2.0, "slope_cm-1_per_GPa": 6.1, "kinetic_energy_and_motion": "Te 62%, Ag 37%"}, {"frequency_cm-1": 150, "symmetry": "A1", "allowed_in": "Raman", "gruneisen_parameter": 1.3, "slope_cm-1_per_GPa": 4.1, "kinetic_energy_and_motion": "Te 100%"}, {"frequency_cm-1": 158, "symmetry": "B1", "allowed_in": "Raman", "gruneisen_parameter": 2.0, "slope_cm-1_per_GPa": 6.8, "kinetic_energy_and_motion": "Te 68%, Ag 32%"}, {"frequency_cm-1": 227, "symmetry": "E", "allowed_in": "Raman and infrared", "gruneisen_parameter": 2.16, "slope_cm-1_per_GPa": 10.6, "kinetic_energy_and_motion": "Mg 87%"}, {"frequency_cm-1": 228, "symmetry": "B2", "allowed_in": "Raman and infrared", "gruneisen_parameter": 1.81, "slope_cm-1_per_GPa": 8.9, "kinetic_energy_and_motion": "Mg 76%, Te 21%"}, {"frequency_cm-1": 329, "symmetry": "E", "allowed_in": "Raman and infrared", "gruneisen_parameter": 1.08, "slope_cm-1_per_GPa": 7.6, "kinetic_energy_and_motion": "Si 88%; stretches Si–Te"}, {"frequency_cm-1": 354, "symmetry": "B2", "allowed_in": "Raman and infrared", "gruneisen_parameter": 0.89, "slope_cm-1_per_GPa": 6.8, "kinetic_energy_and_motion": "Si 86%; stretches Si–Te"}], "bulk_modulus_GPa": 46, "percent_change_of_axes_for_1_percent_of_volume": {"a": 0.31, "c": 0.37}}, "structure": {"cell": {"a": 6.27, "c": 12.535}, "sites": [["Ag", "4d", 0, 0.5, 0.25], ["Mg", "2a", 0, 0, 0], ["Si", "2b", 0, 0, 0.5], ["Te", "8i", 0.2297, 0.2297, 0.3799]], "relaxed_in": "r²SCAN+rVV10", "starting_structure": "a calculated one, made by putting other elements into a structure from the Materials Project or the Crystallography Open Database and relaxing it with the learned potential PET-OMat"}, "ground_state": {"method": "r²SCAN+rVV10", "program": "dft", "energy_above_hull_meV_per_atom": 30, "magnetic_order": "none"}, "notes_on_the_results": {"notes": ["A separate calculation of its harmonic spectrum, by frozen waves, found no imaginary mode at its own wavevectors."]}, "run_times": {"this_property": ["r²SCAN+rVV10 relaxation in a fixed cell, 5 runs (8 atoms, 147 k-points): from 8 s (1 step) to 13 s (3 steps) on 16 vCPUs (AMD EPYC), summing to 55 s.", "r²SCAN+rVV10 finite-difference Γ-point phonons with their ground state, 4 runs (8 atoms): from 47 s (5×5×5 k-mesh) to 2.9 min (392 k-points) on 16 vCPUs (AMD EPYC), summing to 8.6 min.", "Together these used 2.5 vCPU-hours."]}}